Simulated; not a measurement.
{"series": "CH3O* → HCHO* + H*, on the clean faces of conductors", "what_changes": "the face", "about": "These values are gathered from the members' own records, and the series may have further members that aren't given here. A pair of members is compared in the methods that have both. The methods disagree on it if two put it in opposite orders, each by more than any stated margin, and it's otherwise too close to tell if one is within that margin. Signs are counted likewise. A percentage is null where the mean size is within the margin. Agreement between methods doesn't show that they're right.", "quantities": [{"quantity": "the reaction's energy, in eV", "methods_and_checks": ["Plane-wave PAW DFT. rev-vdW-DF2 made the structures and vibrations, from starts that learned potentials proposed, and r²SCAN+rVV10, optB88-vdW and RPBE are single points on those structures. optB88-vdW is close kin to rev-vdW-DF2, so their agreement shows little, and RPBE has no dispersion, so it binds large fragments too weakly. A star marks what is adsorbed. Each fragment is alone in its cell on a clean face, where a film that grows is crowded and rough. Energies are electronic, with no zero-point energy unless they say so. Against 9 binding energies of H, O and small molecules on Ru, Rh and Ir, derived from measurements, the mean absolute error was 0.33 eV (29% of the mean size) in rev-vdW-DF2, 0.49 (43%) in r²SCAN+rVV10, 0.33 (29%) in optB88-vdW and 0.29 (25%) in RPBE. In rev-vdW-DF2, all of them were too strong. RPBE's error is mostly that of NH₃ and two alkanes, which it binds too weakly or not at all. In rev-vdW-DF2, 7 differences between them of over 0.2 eV (0.61 on average) were 25% off, and 100% had the right sign. So rev-vdW-DF2 missed our pass mark (0.2 eV and 25%, with differences under 50% off and 85% right in sign). Trends between faces are barely tested. No measured case had a halogen, a precursor or a large ligand, or was on Mo or a compound."], "members": [{"member": "Al₃Sc(111)", "rev-vdW-DF2": 0.29, "r²SCAN+rVV10": 0.26, "optB88-vdW": 0.29, "RPBE": 0.42}, {"member": "Al₃Ta(110)", "rev-vdW-DF2": 1.21, "r²SCAN+rVV10": 1.3, "optB88-vdW": 1.22, "RPBE": 1.45}, {"member": "Al₃Ti(110)", "rev-vdW-DF2": 0.85, "r²SCAN+rVV10": 0.96, "optB88-vdW": 0.82, "RPBE": 1.2}, {"member": "C49-TiSi₂(021)", "note": "HCHO* moves an atom of the slab by 1.04 Å, so it doesn't simply lie on the face as that was cut.", "rev-vdW-DF2": 0.4, "r²SCAN+rVV10": 0.37, "optB88-vdW": 0.39, "RPBE": 0.57}, {"member": "C54-TiSi₂(111)", "rev-vdW-DF2": 0.41, "r²SCAN+rVV10": 0.4, "optB88-vdW": 0.44, "RPBE": 0.58}, {"member": "C54-TiSi₂(131)", "rev-vdW-DF2": 0.45, "r²SCAN+rVV10": 0.45, "optB88-vdW": 0.47, "RPBE": 0.71}, {"member": "Co(0001)", "rev-vdW-DF2": 0.34, "r²SCAN+rVV10": 0.46, "optB88-vdW": 0.48, "RPBE": 0.56}, {"member": "CoAl(110)", "rev-vdW-DF2": -0.16, "r²SCAN+rVV10": -0.27, "optB88-vdW": 0.03, "RPBE": -0.02}, {"member": "CoSi(100)", "note": "CH3O* has a moment, but r²SCAN+rVV10 would make the whole slab a magnet. So that method ran without spin, and its energy includes rev-vdW-DF2's change with spin, of -0.00 eV.", "rev-vdW-DF2": 0.52, "r²SCAN+rVV10": 0.5, "optB88-vdW": 0.59, "RPBE": 0.66}, {"member": "CoSi₂(110)", "rev-vdW-DF2": 0.3, "r²SCAN+rVV10": 0.18, "optB88-vdW": 0.28, "RPBE": 0.33}, {"member": "CoSi₂(111)", "rev-vdW-DF2": 0.45, "r²SCAN+rVV10": 0.31, "optB88-vdW": 0.52, "RPBE": 0.66}, {"member": "CsCl-type RuSi(110)", "rev-vdW-DF2": 0.52, "r²SCAN+rVV10": 0.56, "optB88-vdW": 0.63, "RPBE": 0.76}, {"member": "Cu(111)", "rev-vdW-DF2": 0.94, "r²SCAN+rVV10": 0.9, "optB88-vdW": 1.0, "RPBE": 1.01}, {"member": "D0₂₃-ZrAl₃(110)", "rev-vdW-DF2": 0.87, "r²SCAN+rVV10": 0.98, "optB88-vdW": 0.82, "RPBE": 0.85}, {"member": "HfN(100)", "rev-vdW-DF2": 0.35, "r²SCAN+rVV10": 0.05, "optB88-vdW": 0.2, "RPBE": 0.39}, {"member": "HfSi(210)", "rev-vdW-DF2": 0.56, "r²SCAN+rVV10": 0.54, "optB88-vdW": 0.67, "RPBE": 0.94}, {"member": "Ir(100)", "rev-vdW-DF2": -0.38, "r²SCAN+rVV10": -0.54, "optB88-vdW": -0.21, "RPBE": -0.15}, {"member": "Ir(111)", "rev-vdW-DF2": -0.37, "r²SCAN+rVV10": -0.44, "optB88-vdW": -0.31, "RPBE": -0.26}, {"member": "Ir(211)", "rev-vdW-DF2": -0.49, "r²SCAN+rVV10": -0.56, "optB88-vdW": -0.39, "RPBE": -0.45}, {"member": "IrAl(110)", "rev-vdW-DF2": 0.04, "r²SCAN+rVV10": -0.05, "optB88-vdW": 0.15, "RPBE": 0.13}, {"member": "IrSi(011)", "rev-vdW-DF2": 0.35, "r²SCAN+rVV10": 0.19, "optB88-vdW": 0.5, "RPBE": 0.61}, {"member": "MnP-type RhSi(011)", "rev-vdW-DF2": 0.6, "r²SCAN+rVV10": 0.57, "optB88-vdW": 0.64, "RPBE": 0.81}, {"member": "Mo(110)", "rev-vdW-DF2": -0.23, "r²SCAN+rVV10": -0.32, "optB88-vdW": -0.11, "RPBE": -0.08}, {"member": "Mo(111)", "rev-vdW-DF2": -0.14, "r²SCAN+rVV10": -0.19, "optB88-vdW": -0.09, "RPBE": -0.02}, {"member": "Mo(321)", "rev-vdW-DF2": -0.13, "r²SCAN+rVV10": -0.24, "optB88-vdW": -0.03, "RPBE": 0.1}, {"member": "Mo₃Si(110)", "rev-vdW-DF2": 0.74, "r²SCAN+rVV10": 0.8, "optB88-vdW": 0.83, "RPBE": 0.99}, {"member": "Mo₅Si₃(110)", "rev-vdW-DF2": -0.02, "r²SCAN+rVV10": -0.07, "optB88-vdW": 0.03, "RPBE": 0.2}, {"member": "NbSi₂(10-12)", "note": "HCHO* moves an atom of the slab by 1.38 Å, so it doesn't simply lie on the face as that was cut.", "rev-vdW-DF2": 0.26, "r²SCAN+rVV10": 0.25, "optB88-vdW": 0.23, "RPBE": 0.51}, {"member": "Ni(111)", "rev-vdW-DF2": 0.24, "r²SCAN+rVV10": 0.39, "optB88-vdW": 0.31, "RPBE": 0.39}, {"member": "NiAl(100)", "rev-vdW-DF2": -0.07, "r²SCAN+rVV10": -0.1, "optB88-vdW": -0.14, "RPBE": 0.07}, {"member": "NiAl(110)", "rev-vdW-DF2": 0.61, "r²SCAN+rVV10": 0.53, "optB88-vdW": 0.67, "RPBE": 0.78}, {"member": "NiSi(010)", "rev-vdW-DF2": -0.31, "r²SCAN+rVV10": -0.51, "optB88-vdW": -0.28, "RPBE": -0.12}, {"member": "NiSi(111)", "rev-vdW-DF2": -0.13, "r²SCAN+rVV10": -0.22, "optB88-vdW": -0.12, "RPBE": -0.01}, {"member": "NiSi₂(111)", "rev-vdW-DF2": 0.73, "r²SCAN+rVV10": 0.74, "optB88-vdW": 0.69, "RPBE": 0.82}, {"member": "Ni₂Al₃(10-11)", "rev-vdW-DF2": 0.11, "r²SCAN+rVV10": 0.13, "optB88-vdW": 0.05, "RPBE": 0.21}, {"member": "Pt(111)", "rev-vdW-DF2": -0.39, "r²SCAN+rVV10": -0.46, "optB88-vdW": -0.3, "RPBE": -0.31}, {"member": "PtSi(011)", "rev-vdW-DF2": 0.15, "r²SCAN+rVV10": 0.03, "optB88-vdW": 0.18, "RPBE": 0.17}, {"member": "Rh(100)", "rev-vdW-DF2": -0.36, "r²SCAN+rVV10": -0.49, "optB88-vdW": -0.22, "RPBE": -0.09}, {"member": "Rh(111)", "rev-vdW-DF2": -0.15, "r²SCAN+rVV10": -0.21, "optB88-vdW": -0.07, "RPBE": -0.02}, {"member": "Rh(211)", "rev-vdW-DF2": -0.07, "r²SCAN+rVV10": -0.11, "optB88-vdW": 0.01, "RPBE": 0.0}, {"member": "RhAl(110)", "rev-vdW-DF2": 0.35, "r²SCAN+rVV10": 0.3, "optB88-vdW": 0.46, "RPBE": 0.48}, {"member": "Ru(0001)", "rev-vdW-DF2": -0.02, "r²SCAN+rVV10": -0.05, "optB88-vdW": 0.07, "RPBE": 0.13}, {"member": "Ru(10-11)", "rev-vdW-DF2": -0.35, "r²SCAN+rVV10": -0.46, "optB88-vdW": -0.21, "RPBE": -0.1}, {"member": "Ru(10-15)", "rev-vdW-DF2": -0.09, "r²SCAN+rVV10": -0.16, "optB88-vdW": -0.02, "RPBE": -0.01}, {"member": "RuAl(100)", "rev-vdW-DF2": 0.6, "r²SCAN+rVV10": 0.86, "optB88-vdW": 0.49, "RPBE": 0.54}, {"member": "RuAl(110)", "rev-vdW-DF2": -0.19, "r²SCAN+rVV10": -0.39, "optB88-vdW": 0.0, "RPBE": -0.04}, {"member": "ScSi(010)", "rev-vdW-DF2": 0.5, "r²SCAN+rVV10": 0.52, "optB88-vdW": 0.48, "RPBE": 0.56}, {"member": "TaSi₂(10-12)", "note": "HCHO* moves an atom of the slab by 1.34 Å, so it doesn't simply lie on the face as that was cut.", "rev-vdW-DF2": 0.21, "r²SCAN+rVV10": 0.18, "optB88-vdW": 0.19, "RPBE": 0.46}, {"member": "TiN(100)", "rev-vdW-DF2": 1.33, "r²SCAN+rVV10": 1.16, "optB88-vdW": 1.24, "RPBE": 1.44}, {"member": "Ti₅Si₃(0001)", "note": "CH3O* has no spin in r²SCAN+rVV10, which would make the slab a stronger magnet. Its energy includes rev-vdW-DF2's change with spin less the clean slab's, of -0.04 eV. CH3O* had the program's warning on its electronic state: unconfirmed state. HCHO* has no spin in r²SCAN+rVV10, which would make the slab a stronger magnet. Its energy includes rev-vdW-DF2's change with spin less the clean slab's, of -0.03 eV. HCHO* had the program's warning on its electronic state: unconfirmed state. H* has no spin in r²SCAN+rVV10, which would make the slab a stronger magnet. Its energy includes rev-vdW-DF2's change with spin less the clean slab's, of -0.03 eV. H* had the program's warning on its electronic state: changed order, unconfirmed state.", "rev-vdW-DF2": -0.69, "r²SCAN+rVV10": -0.77, "optB88-vdW": -0.65, "RPBE": -0.51}, {"member": "W(110)", "rev-vdW-DF2": -0.39, "r²SCAN+rVV10": -0.58, "optB88-vdW": -0.25, "RPBE": -0.3}, {"member": "ZrSi₂(021)", "rev-vdW-DF2": 0.39, "r²SCAN+rVV10": 0.4, "optB88-vdW": 0.4, "RPBE": 0.45}, {"member": "hexagonal MoSi₂(10-11)", "rev-vdW-DF2": 0.17, "r²SCAN+rVV10": 0.09, "optB88-vdW": 0.23, "RPBE": 0.08}, {"member": "tetragonal MoSi₂(110)", "rev-vdW-DF2": -0.02, "r²SCAN+rVV10": -0.12, "optB88-vdW": 0.05, "RPBE": 0.34}, {"member": "tetragonal MoSi₂(112)", "rev-vdW-DF2": 0.35, "r²SCAN+rVV10": 0.31, "optB88-vdW": 0.34, "RPBE": 0.5}, {"member": "tetragonal WSi₂(112)", "rev-vdW-DF2": 0.28, "r²SCAN+rVV10": 0.24, "optB88-vdW": 0.28, "RPBE": 0.43}, {"member": "β-Mo₂N(001)", "rev-vdW-DF2": -0.41, "r²SCAN+rVV10": -0.34, "optB88-vdW": -0.25, "RPBE": 0.05}, {"member": "γ-TiAl(110)", "rev-vdW-DF2": -0.17, "r²SCAN+rVV10": -0.14, "optB88-vdW": -0.19, "RPBE": 0.26}, {"member": "δ-Ni₂Si(100)", "rev-vdW-DF2": 0.66, "r²SCAN+rVV10": 0.66, "optB88-vdW": 0.72, "RPBE": 0.69}, {"member": "ε-TaN(10-11)", "rev-vdW-DF2": -0.67, "r²SCAN+rVV10": -0.76, "optB88-vdW": -0.62, "RPBE": -0.53}, {"member": "η₂-CuAl(001)", "rev-vdW-DF2": 0.35, "r²SCAN+rVV10": 0.46, "optB88-vdW": 0.26, "RPBE": 0.41}, {"member": "θ-CuAl₂(001)", "rev-vdW-DF2": 0.16, "r²SCAN+rVV10": 0.27, "optB88-vdW": 0.07, "RPBE": 0.23}, {"member": "θ-CuAl₂(101)", "rev-vdW-DF2": 0.68, "r²SCAN+rVV10": 0.5, "optB88-vdW": 0.68, "RPBE": 0.81}], "agreement": {"margin": 0.05, "all methods but RPBE": {"on_each_member's_sign": {"agree": 51, "disagree": 0, "too_close_to_tell": 12}, "on_each_pair's_order": {"agree": 1644, "disagree": 79, "too_close_to_tell": 230}}, "all methods": {"on_each_member's_sign": {"agree": 45, "disagree": 5, "too_close_to_tell": 13}, "on_each_pair's_order": {"agree": 1575, "disagree": 131, "too_close_to_tell": 247}}, "r²SCAN+rVV10 against rev-vdW-DF2": {"on_each_member's_sign": {"agree": 57, "disagree": 0, "too_close_to_tell": 6}, "on_each_pair's_order": {"agree": 1723, "disagree": 34, "too_close_to_tell": 196}, "mean_difference": -0.0424, "mean_absolute_difference_as_percent_of_the_mean_size": 21.5, "mean_absolute_difference_in_changes_between_members_as_percent_of_their_mean_size": 21.3}, "optB88-vdW against rev-vdW-DF2": {"on_each_member's_sign": {"agree": 53, "disagree": 0, "too_close_to_tell": 10}, "on_each_pair's_order": {"agree": 1711, "disagree": 16, "too_close_to_tell": 226}, "mean_difference": 0.0432, "mean_absolute_difference_as_percent_of_the_mean_size": 18.4, "mean_absolute_difference_in_changes_between_members_as_percent_of_their_mean_size": 17.3}, "RPBE against rev-vdW-DF2": {"on_each_member's_sign": {"agree": 48, "disagree": 3, "too_close_to_tell": 12}, "on_each_pair's_order": {"agree": 1684, "disagree": 45, "too_close_to_tell": 224}, "mean_difference": 0.156, "mean_absolute_difference_as_percent_of_the_mean_size": 41.0, "mean_absolute_difference_in_changes_between_members_as_percent_of_their_mean_size": 23.4}}}, {"quantity": "the barrier, as the rise from the reactants to the highest of them, the top and the products, in eV", "methods_and_checks": ["Plane-wave PAW DFT. rev-vdW-DF2 made the structures and vibrations, from starts that learned potentials proposed, and r²SCAN+rVV10, optB88-vdW and RPBE are single points on those structures. optB88-vdW is close kin to rev-vdW-DF2, so their agreement shows little, and RPBE has no dispersion, so it binds large fragments too weakly. A star marks what is adsorbed. Each fragment is alone in its cell on a clean face, where a film that grows is crowded and rough. Energies are electronic, with no zero-point energy unless they say so. Against 15 barriers of small molecules on Ru, Rh, Ir and NiAl, derived from measurements (three are those of functionals that match molecular beams, one of them RPBE), the mean absolute error was 0.41 eV (46% of the mean size) in rev-vdW-DF2, 0.50 (55%) in r²SCAN+rVV10, 0.35 (39%) in optB88-vdW and 0.16 (18%) in RPBE. On average rev-vdW-DF2 put the 7 from the gas 0.56 eV (77%) too low, the 5 splittings on the surface 0.29 eV (31%) too low and the 3 recombinations 0.28 eV (22%) too high. In rev-vdW-DF2, 29 differences between them of over 0.2 eV (0.87 on average) were 58% off, and 86% had the right sign. So rev-vdW-DF2 missed our pass mark (0.2 eV and 25%, with differences under 50% off and 85% right in sign). RPBE met it. Trends between faces are barely tested. No measured case had a halogen, a precursor or a large ligand, or was on Mo or a silicide."], "members": [{"member": "Al₃Sc(111)", "rev-vdW-DF2": 1.27, "r²SCAN+rVV10": 1.36, "optB88-vdW": 1.3, "RPBE": 1.41}, {"member": "Al₃Ta(110)", "rev-vdW-DF2": 1.88, "r²SCAN+rVV10": 1.95, "optB88-vdW": 1.97, "RPBE": 2.13}, {"member": "Al₃Ti(110)", "rev-vdW-DF2": 1.44, "r²SCAN+rVV10": 1.53, "optB88-vdW": 1.5, "RPBE": 1.72}, {"member": "C49-TiSi₂(021)", "note": "HCHO* moves an atom of the slab by 1.04 Å, so it doesn't simply lie on the face as that was cut.", "rev-vdW-DF2": 1.68, "r²SCAN+rVV10": 1.79, "optB88-vdW": 1.73, "RPBE": 1.88}, {"member": "C54-TiSi₂(111)", "rev-vdW-DF2": 1.35, "r²SCAN+rVV10": 1.42, "optB88-vdW": 1.41, "RPBE": 1.3}, {"member": "C54-TiSi₂(131)", "note": "The top moves an atom of the slab by 0.89 Å, so it doesn't simply lie on the face as that was cut. ", "rev-vdW-DF2": 1.39, "r²SCAN+rVV10": 1.41, "optB88-vdW": 1.38, "RPBE": 1.75}, {"member": "Co(0001)", "rev-vdW-DF2": 0.9, "r²SCAN+rVV10": 0.94, "optB88-vdW": 1.0, "RPBE": 1.06}, {"member": "CoAl(110)", "rev-vdW-DF2": 0.79, "r²SCAN+rVV10": 0.83, "optB88-vdW": 0.89, "RPBE": 0.86}, {"member": "CoSi(100)", "note": "CH3O* has a moment, but r²SCAN+rVV10 would make the whole slab a magnet. So that method ran without spin, and its energy includes rev-vdW-DF2's change with spin, of -0.00 eV.", "rev-vdW-DF2": 0.73, "r²SCAN+rVV10": 0.72, "optB88-vdW": 0.81, "RPBE": 0.8}, {"member": "CoSi₂(110)", "rev-vdW-DF2": 1.3, "r²SCAN+rVV10": 1.27, "optB88-vdW": 1.38, "RPBE": 1.31}, {"member": "CoSi₂(111)", "rev-vdW-DF2": 1.13, "r²SCAN+rVV10": 1.03, "optB88-vdW": 1.27, "RPBE": 1.26}, {"member": "CsCl-type RuSi(110)", "rev-vdW-DF2": 1.05, "r²SCAN+rVV10": 1.1, "optB88-vdW": 1.2, "RPBE": 1.26}, {"member": "Cu(111)", "rev-vdW-DF2": 1.28, "r²SCAN+rVV10": 1.33, "optB88-vdW": 1.33, "RPBE": 1.25}, {"member": "D0₂₃-ZrAl₃(110)", "rev-vdW-DF2": 1.99, "r²SCAN+rVV10": 2.09, "optB88-vdW": 2.03, "RPBE": 2.1}, {"member": "HfN(100)", "rev-vdW-DF2": 1.43, "r²SCAN+rVV10": 1.44, "optB88-vdW": 1.39, "RPBE": 1.52}, {"member": "HfSi(210)", "rev-vdW-DF2": 1.4, "r²SCAN+rVV10": 1.48, "optB88-vdW": 1.49, "RPBE": 1.83}, {"member": "Ir(100)", "rev-vdW-DF2": 0.59, "r²SCAN+rVV10": 0.61, "optB88-vdW": 0.69, "RPBE": 0.61}, {"member": "Ir(111)", "rev-vdW-DF2": 0.3, "r²SCAN+rVV10": 0.3, "optB88-vdW": 0.33, "RPBE": 0.28}, {"member": "Ir(211)", "rev-vdW-DF2": 0.43, "r²SCAN+rVV10": 0.4, "optB88-vdW": 0.53, "RPBE": 0.44}, {"member": "IrAl(110)", "rev-vdW-DF2": 0.95, "r²SCAN+rVV10": 0.86, "optB88-vdW": 1.07, "RPBE": 1.01}, {"member": "IrSi(011)", "rev-vdW-DF2": 1.25, "r²SCAN+rVV10": 1.17, "optB88-vdW": 1.46, "RPBE": 1.51}, {"member": "MnP-type RhSi(011)", "rev-vdW-DF2": 1.21, "r²SCAN+rVV10": 1.27, "optB88-vdW": 1.35, "RPBE": 1.45}, {"member": "Mo(110)", "rev-vdW-DF2": 0.88, "r²SCAN+rVV10": 0.88, "optB88-vdW": 0.96, "RPBE": 0.97}, {"member": "Mo(111)", "rev-vdW-DF2": 0.64, "r²SCAN+rVV10": 0.67, "optB88-vdW": 0.74, "RPBE": 0.81}, {"member": "Mo(321)", "rev-vdW-DF2": 0.72, "r²SCAN+rVV10": 0.7, "optB88-vdW": 0.8, "RPBE": 0.79}, {"member": "Mo₃Si(110)", "rev-vdW-DF2": 1.15, "r²SCAN+rVV10": 1.23, "optB88-vdW": 1.25, "RPBE": 1.35}, {"member": "Mo₅Si₃(110)", "rev-vdW-DF2": 1.48, "r²SCAN+rVV10": 1.54, "optB88-vdW": 1.58, "RPBE": 1.48}, {"member": "NbSi₂(10-12)", "note": "HCHO* moves an atom of the slab by 1.38 Å, so it doesn't simply lie on the face as that was cut.", "rev-vdW-DF2": 1.55, "r²SCAN+rVV10": 1.51, "optB88-vdW": 1.63, "RPBE": 1.65}, {"member": "Ni(111)", "rev-vdW-DF2": 0.88, "r²SCAN+rVV10": 1.0, "optB88-vdW": 0.97, "RPBE": 1.0}, {"member": "NiAl(100)", "rev-vdW-DF2": 1.36, "r²SCAN+rVV10": 1.43, "optB88-vdW": 1.41, "RPBE": 1.41}, {"member": "NiAl(110)", "rev-vdW-DF2": 1.23, "r²SCAN+rVV10": 1.21, "optB88-vdW": 1.32, "RPBE": 1.38}, {"member": "NiSi(010)", "rev-vdW-DF2": 1.16, "r²SCAN+rVV10": 1.18, "optB88-vdW": 1.25, "RPBE": 1.38}, {"member": "NiSi(111)", "rev-vdW-DF2": 1.56, "r²SCAN+rVV10": 1.59, "optB88-vdW": 1.66, "RPBE": 1.7}, {"member": "NiSi₂(111)", "rev-vdW-DF2": 1.81, "r²SCAN+rVV10": 1.9, "optB88-vdW": 1.82, "RPBE": 1.85}, {"member": "Ni₂Al₃(10-11)", "note": "The saddle's mode hardly changes the reacting C–H distance, so it's mainly another motion, such as a turn, a slide or an approach to the slab.", "rev-vdW-DF2": 1.63, "r²SCAN+rVV10": 1.65, "optB88-vdW": 1.59, "RPBE": 1.62}, {"member": "Pt(111)", "rev-vdW-DF2": 0.24, "r²SCAN+rVV10": 0.35, "optB88-vdW": 0.25, "RPBE": 0.12}, {"member": "PtSi(011)", "rev-vdW-DF2": 1.36, "r²SCAN+rVV10": 1.42, "optB88-vdW": 1.41, "RPBE": 1.44}, {"member": "Rh(100)", "rev-vdW-DF2": 0.51, "r²SCAN+rVV10": 0.47, "optB88-vdW": 0.6, "RPBE": 0.67}, {"member": "Rh(111)", "rev-vdW-DF2": 0.58, "r²SCAN+rVV10": 0.55, "optB88-vdW": 0.67, "RPBE": 0.68}, {"member": "Rh(211)", "rev-vdW-DF2": 0.63, "r²SCAN+rVV10": 0.61, "optB88-vdW": 0.74, "RPBE": 0.74}, {"member": "RhAl(110)", "rev-vdW-DF2": 0.99, "r²SCAN+rVV10": 0.94, "optB88-vdW": 1.11, "RPBE": 1.09}, {"member": "Ru(0001)", "rev-vdW-DF2": 0.71, "r²SCAN+rVV10": 0.71, "optB88-vdW": 0.79, "RPBE": 0.81}, {"member": "Ru(10-11)", "rev-vdW-DF2": 0.73, "r²SCAN+rVV10": 0.73, "optB88-vdW": 0.81, "RPBE": 0.84}, {"member": "Ru(10-15)", "rev-vdW-DF2": 0.55, "r²SCAN+rVV10": 0.52, "optB88-vdW": 0.67, "RPBE": 0.69}, {"member": "RuAl(100)", "note": "The top has a force of 0.50 eV/Å in the run that gave its energy.", "rev-vdW-DF2": 1.46, "r²SCAN+rVV10": 1.57, "optB88-vdW": 1.42, "RPBE": 1.39}, {"member": "RuAl(110)", "rev-vdW-DF2": 0.64, "r²SCAN+rVV10": 0.56, "optB88-vdW": 0.75, "RPBE": 0.75}, {"member": "ScSi(010)", "rev-vdW-DF2": 1.22, "r²SCAN+rVV10": 1.33, "optB88-vdW": 1.27, "RPBE": 1.4}, {"member": "TaSi₂(10-12)", "note": "HCHO* moves an atom of the slab by 1.34 Å, so it doesn't simply lie on the face as that was cut.", "rev-vdW-DF2": 1.55, "r²SCAN+rVV10": 1.64, "optB88-vdW": 1.61, "RPBE": 1.63}, {"member": "TiN(100)", "rev-vdW-DF2": 1.69, "r²SCAN+rVV10": 1.72, "optB88-vdW": 1.77, "RPBE": 1.93}, {"member": "Ti₅Si₃(0001)", "note": "CH3O* has no spin in r²SCAN+rVV10, which would make the slab a stronger magnet. Its energy includes rev-vdW-DF2's change with spin less the clean slab's, of -0.04 eV. CH3O* had the program's warning on its electronic state: unconfirmed state. HCHO* has no spin in r²SCAN+rVV10, which would make the slab a stronger magnet. Its energy includes rev-vdW-DF2's change with spin less the clean slab's, of -0.03 eV. HCHO* had the program's warning on its electronic state: unconfirmed state. H* has no spin in r²SCAN+rVV10, which would make the slab a stronger magnet. Its energy includes rev-vdW-DF2's change with spin less the clean slab's, of -0.03 eV. H* had the program's warning on its electronic state: changed order, unconfirmed state. The top has no spin in r²SCAN+rVV10, which would make the slab a stronger magnet. Its energy includes rev-vdW-DF2's change with spin less the clean slab's, of -0.03 eV. The top had the program's warning on its electronic state: unconfirmed state.", "rev-vdW-DF2": 0.9, "r²SCAN+rVV10": 0.92, "optB88-vdW": 0.98, "RPBE": 1.04}, {"member": "W(110)", "rev-vdW-DF2": 0.85, "r²SCAN+rVV10": 0.86, "optB88-vdW": 0.93, "RPBE": 0.9}, {"member": "ZrSi₂(021)", "rev-vdW-DF2": 1.63, "r²SCAN+rVV10": 1.74, "optB88-vdW": 1.7, "RPBE": 1.81}, {"member": "hexagonal MoSi₂(10-11)", "note": "The top moves an atom of the slab by 0.78 Å, so it doesn't simply lie on the face as that was cut.", "rev-vdW-DF2": 1.57, "r²SCAN+rVV10": 1.65, "optB88-vdW": 1.63, "RPBE": 1.63}, {"member": "tetragonal MoSi₂(110)", "rev-vdW-DF2": 1.03, "r²SCAN+rVV10": 1.04, "optB88-vdW": 1.11, "RPBE": 1.18}, {"member": "tetragonal MoSi₂(112)", "rev-vdW-DF2": 1.75, "r²SCAN+rVV10": 1.88, "optB88-vdW": 1.77, "RPBE": 1.86}, {"member": "tetragonal WSi₂(112)", "rev-vdW-DF2": 1.74, "r²SCAN+rVV10": 1.82, "optB88-vdW": 1.76, "RPBE": 1.86}, {"member": "β-Mo₂N(001)", "rev-vdW-DF2": 0.73, "r²SCAN+rVV10": 0.79, "optB88-vdW": 0.81, "RPBE": 0.92}, {"member": "γ-TiAl(110)", "rev-vdW-DF2": 1.39, "r²SCAN+rVV10": 1.46, "optB88-vdW": 1.45, "RPBE": 1.69}, {"member": "δ-Ni₂Si(100)", "rev-vdW-DF2": 0.98, "r²SCAN+rVV10": 1.01, "optB88-vdW": 1.06, "RPBE": 1.06}, {"member": "ε-TaN(10-11)", "rev-vdW-DF2": 1.19, "r²SCAN+rVV10": 1.17, "optB88-vdW": 1.23, "RPBE": 1.14}, {"member": "η₂-CuAl(001)", "rev-vdW-DF2": 1.4, "r²SCAN+rVV10": 1.42, "optB88-vdW": 1.46, "RPBE": 1.47}, {"member": "θ-CuAl₂(001)", "rev-vdW-DF2": 1.56, "r²SCAN+rVV10": 1.59, "optB88-vdW": 1.63, "RPBE": 1.7}, {"member": "θ-CuAl₂(101)", "rev-vdW-DF2": 1.7, "r²SCAN+rVV10": 1.61, "optB88-vdW": 1.77, "RPBE": 1.76}], "agreement": {"margin": 0.05, "all methods but RPBE": {"on_each_member's_sign": {"agree": 63, "disagree": 0}, "on_each_pair's_order": {"agree": 1722, "disagree": 20, "too_close_to_tell": 211}}, "all methods": {"on_each_member's_sign": {"agree": 63, "disagree": 0}, "on_each_pair's_order": {"agree": 1633, "disagree": 80, "too_close_to_tell": 240}}, "r²SCAN+rVV10 against rev-vdW-DF2": {"on_each_member's_sign": {"agree": 63, "disagree": 0}, "on_each_pair's_order": {"agree": 1775, "disagree": 7, "too_close_to_tell": 171}, "mean_difference": 0.0286, "mean_absolute_difference_as_percent_of_the_mean_size": 4.6, "mean_absolute_difference_in_changes_between_members_as_percent_of_their_mean_size": 13.6}, "optB88-vdW against rev-vdW-DF2": {"on_each_member's_sign": {"agree": 63, "disagree": 0}, "on_each_pair's_order": {"agree": 1769, "disagree": 4, "too_close_to_tell": 180}, "mean_difference": 0.0727, "mean_absolute_difference_as_percent_of_the_mean_size": 6.6, "mean_absolute_difference_in_changes_between_members_as_percent_of_their_mean_size": 9.6}, "RPBE against rev-vdW-DF2": {"on_each_member's_sign": {"agree": 63, "disagree": 0}, "on_each_pair's_order": {"agree": 1695, "disagree": 51, "too_close_to_tell": 207}, "mean_difference": 0.115, "mean_absolute_difference_as_percent_of_the_mean_size": 10.9, "mean_absolute_difference_in_changes_between_members_as_percent_of_their_mean_size": 22.8}}}]}